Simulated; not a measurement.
{"property": "core-level binding energies and their shifts (XPS)", "surface": "amorphous SiO₂ with 4.1 OH per nm²", "species": "AlCl3 (aluminium trichloride), adsorbed whole. Its Al is bonded to 1 O of the surface. It accepts 3 hydrogen bonds.", "structure_from": "r²SCAN+rVV10 in our DFT code relaxed it, after a search with a learned potential. It's the lowest structure found in which the adsorbate stays whole, and its reactions, which may lead lower, weren't searched for. In that functional it lies at -1.85 eV from the clean slab and the free adsorbate.", "series": ["Core levels after adsorption of the methylaluminium chlorides on amorphous SiO₂ with 4.1 OH per nm², changing the number of Cl", "Core levels after adsorption of compounds of Al on amorphous SiO₂ with 4.1 OH per nm², changing the ligands", "Core levels after adsorption of the compounds MCl3 on amorphous SiO₂ with 4.1 OH per nm², changing the central atom M", "Core levels after adsorption of AlCl3 on hydroxylated amorphous oxides, changing the oxide", "Core levels after adsorption of AlCl3 on hydroxylated SiO₂, changing its form and face", "Core levels after adsorption of AlCl3 on the metals, nitrides and oxides that meet in selective deposition, changing the surface", "Core levels after adsorption of AlCl3 on amorphous SiO₂, changing how the surface is ended"], "slab": "The slab was cut from a glass that the learned potential PET-MAD-S 1.6 quenched from the melt, and that r²SCAN+rVV10 relaxed to zero stress. Its lower part is held, and the cut bonds there are capped with H or OH. That potential chose which silanols to condense, and annealed the top, and r²SCAN+rVV10 then chose among several forms. Here its cell has 60 O, 29 Si, 12 H, Al and 3 Cl in all, on 1.45 nm², which makes 0.69 of the added species per nm². This is one patch of 1.5 nm² of one glass, whose sites differ from each other and from other patches'. It has strained small rings, and hollows about 5 Å deep. The clean face is metastable, as a rearranged form of a slab of 101 atoms lies about 1.6 eV lower in r²SCAN+rVV10.", "definition": "A binding energy is the energy that takes one electron out of that atom's core shell, with the other electrons relaxed and the nuclei held, as in the main line of an X-ray photoelectron spectrum (XPS). It counts from the clean face's vacuum level, with the substrate's own lines held where they are on the clean face, as spectra are aligned in practice. A measured spectrum counts from the sample's Fermi level, and so lies several eV lower, so it's the distances between the lines here, the substrate's included, that compare with one. A shift is this line less the other, so that a positive one is a higher binding energy. Its initial-state part is the change in the depth of the shell's Kohn–Sham level without a hole, and its final-state part is the rest, which is negative where the hole is better screened. Satellites, multiplets and vibrations are left out.", "method": "Plane-wave PAW DFT in VASP 6.6.1, in r²SCAN, HSE06 and PBEsol, all on that one structure, with a cutoff of 450 eV, real-space projectors, Gaussian smearing of 0.05 eV, the Γ point, and the Coulomb kernel cut off across the vacuum. The PAW files are O, Si_GW, H, Al_GW and Cl_GW. Each energy is the difference of two self-consistent total energies, with and without the hole (ΔSCF). The hole is spherical and has no spin, and the rest of the core is frozen. The runs have no spin. The electron leaves the slab. Our own classical correction turns the thin slab, with a hole in every cell, into a thick solid with one hole. It treats the hole as a charge in a layered dielectric (after Komsa and Pasquarello, Phys. Rev. Lett. 110, 095505, 2013), whose permittivity is the slab's own answer to a field in r²SCAN. With a hole the bands' fillings are held, with few or no empty bands, so VASP's warnings of too few bands and of their order are expected. The energy is minimised until a step gains under 3 meV, or for at most 16 steps (twice, if those still gain over 30), in PBEsol from the ground state's orbitals, and then in each other functional from the last one's. That aims at the state which grows out of the ground state, though where the hole pulls an empty level down, electrons can drift into it. Charges are Bader's, from critic2, and count the hole's own. They're only a rough guide to a shift, since a hole makes its atom's basin swell, and the border between two atoms of one element moves easily. So a species' gain of Bader electrons overstates what the hole draws from the slab, most of all where its atom is bonded to the surface. A bond here is a distance within about 0.4 Å of the sum of two covalent radii.", "scale": "The calculation gives only differences, so each functional is made to match one measured line of each element, which no shift depends on: Al 2p3/2 at 72.7 eV from the Fermi level in aluminium (as given by Preobrajenski et al., 2021), with HSE06 made to match r²SCAN on AlCl3 gas instead; Cl 2p3/2 at 207.39 eV in HCl gas (as given by Beach, 1985); O 1s at 539.9 eV in H2O gas (as given by Ozaki et al., 2016); Si 2p3/2 at 107.1 eV in SiH4 gas (our estimate from the 107.3 eV that Ozaki et al., 2016 give for Si 2p, which we take for the doublet's centre). ", "known_errors": "Our lab check was on OH, water and small molecules on oxides, half of them on TiO₂. r²SCAN missed 14 measured shifts between two lines of one element in one sample by 0.30 eV on average, or 11% of their mean size (HSE06 by 0.31 eV and PBEsol by 0.29 eV), and by 1.1 at most, and had the right sign in 14 of the 14 of 0.2 eV or more. It missed 4 distances between lines of unlike elements by 0.34 eV on average, or 0.16% (HSE06 by 0.26 eV and PBEsol by 0.53 eV), and by 0.5 at most. That met our own marks. It had no case like this one, with such a species on this sort of substrate, so these values' errors may be larger. The scale of Al is set in a metallic crystal, and carries over to other materials less well. On such scales r²SCAN's binding energies of gases were off from measurements by -0.1 to +0.1 eV for Sn, -1.2 to -0.3 eV for Ti, -1.1 to -0.3 eV for Cr, +0.3 to +0.4 eV for Fe and +0.2 to +0.9 eV for Co (at most 0.3%), and no other element was tested. A distance between such a line and another element's has that error too, and shifts between like compounds should be surer. On the molecules by which we chose the PAW files, r²SCAN's shifts differed on average from those of all-electron PySCF, whose whole core relaxes, by 0.15 eV for Al (6%; 6 molecules; 0.09 eV in the final-state part alone), 0.09 eV for Cl (3%; 7 molecules; 0.03 eV in the final-state part alone), 0.03 eV for O (2%; 8 molecules; 0.05 eV in the final-state part alone) and 0.18 eV for Si (7%; 6 molecules; 0.11 eV in the final-state part alone). In tests on a few insulators and semiconductors, a line moved by 0.03 eV on average and 0.16 at most with the holes twice as far apart, at the same coverage (21 holes, in PBEsol); by 0.03 eV on average and 0.10 at most with a thicker slab (9 holes, in PBEsol); by 0.01 eV on average and 0.08 at most with a finer k-mesh (15 holes, in PBEsol); by 0.03 eV on average and 0.13 at most with a cutoff of 600 eV and exact projectors (9 holes, in r²SCAN). Between our thin slabs of one compound, the distance of the substrate's own lines from each other varies by up to about 0.4 eV (0.7 in SrTiO₃). No shift of a surface species from a free molecule was checked against measurements, and such a one also has the error of the face's vacuum level. The lines are for this coverage, and include the field of the species in the other cells. In three PBEsol tests outside metals, a quarter of the coverage moved a line by 0.14 to 0.37 eV, or 14 to 27% of the species' change to the vacuum level. A line also depends on its structure: bonds 0.02 Å shorter moved one molecule's Hf 4f by 0.22 eV.", "substrate": {"about": "Its own lines are of a hole on one atom near the clean slab's middle, which is only 5 Å under its outermost atoms, moved by their initial-state shifts to the mean of that element's atoms there.", "binding_energy_eV": {"Si 2p3/2": {"r²SCAN": 108.86, "HSE06": 108.91, "PBEsol": 108.59}, "O 1s": {"r²SCAN": 538.2, "HSE06": 538.17, "PBEsol": 538.16}}, "standard_deviation_of_those_atoms'_levels_in_r²SCAN_eV": {"Si": 0.18, "O": 0.16}, "electronic_permittivity_in_the_slab's_middle_in_r²SCAN": 2.3, "change_of_the_vacuum_level_from_the_clean_face's_in_r²SCAN_eV": 0.56}, "lines": [{"line": "Al 2p3/2", "atom": "Al1", "which_is": "Al in AlCl3, bonded to 3 Cl, and to O of the surface", "atoms_like_it_with_itself": 1, "bond_lengths_ang": {"Cl": [2.09, 2.12, 2.15], "surface O": [1.85]}, "height_over_the_clean_face's_outermost_heavy_atom_ang": 1.6, "binding_energy_eV": {"r²SCAN": 81.13, "HSE06": 81.1, "PBEsol": 80.87}, "shifts": [{"from": "free AlCl3's Al bonded to 3 Cl", "eV": {"r²SCAN": -1.51, "HSE06": -1.54, "PBEsol": -1.54}, "initial-state_part_in_r²SCAN_eV": -0.82, "final-state_part_in_r²SCAN_eV": -0.69}], "in_r²SCAN": {"bader_charge_without_and_with_the_hole_e": [2.41, 2.66], "species'_gain_of_bader_electrons_with_the_hole": 0.14, "correction_for_the_hole's_images_already_included_eV": 2.54}}, {"line": "Cl 2p3/2", "atom": "Cl2", "which_is": "Cl in AlCl3, bonded to Al", "atoms_like_it_with_itself": 3, "bond_lengths_ang": {"Al": [2.12]}, "hydrogen_bonds": ["accepted from O, 2.52 Å from the H"], "height_over_the_clean_face's_outermost_heavy_atom_ang": 2.5, "binding_energy_eV": {"r²SCAN": 205.11, "HSE06": 205.11, "PBEsol": 205.13}, "shifts": [{"from": "free AlCl3's Cl bonded to Al", "eV": {"r²SCAN": -1.32, "HSE06": -1.32, "PBEsol": -1.31}, "initial-state_part_in_r²SCAN_eV": -0.71, "final-state_part_in_r²SCAN_eV": -0.61}], "in_r²SCAN": {"bader_charge_without_and_with_the_hole_e": [-0.8, 0.04], "species'_gain_of_bader_electrons_with_the_hole": 0.08, "range_of_the_like_atoms'_initial-state_shifts_from_this_one_eV": [-0.16, 0.3], "correction_for_the_hole's_images_already_included_eV": 2.6}}, {"line": "O 1s", "atom": "O3", "which_is": "surface O bonded to H and Si, and to Al of the species", "atoms_like_it_with_itself": 1, "bond_lengths_ang": {"H": [1.06], "Si": [1.65], "species Al": [1.85]}, "hydrogen_bonds": ["donated to O, 1.39 Å from the H"], "height_over_the_clean_face's_outermost_heavy_atom_ang": -0.1, "binding_energy_eV": {"r²SCAN": 539.46, "HSE06": 539.45, "PBEsol": 539.38}, "shifts": [{"from": "the substrate's own line", "eV": {"r²SCAN": 1.26, "HSE06": 1.28, "PBEsol": 1.22}, "initial-state_part_in_r²SCAN_eV": 1.1, "final-state_part_in_r²SCAN_eV": 0.16}], "in_r²SCAN": {"bader_charge_without_and_with_the_hole_e": [-1.57, -0.91], "correction_for_the_hole's_images_already_included_eV": 2.38}}], "agreement_of_the_functionals": {"shifts_whose_sign_they_agree_on": 3, "shifts_whose_sign_they_disagree_on": 0, "their_mean_span": "0.03 eV, or 2% of the shifts' mean size"}, "clean_face's_top_atoms'_binding_energies_in_r²SCAN_eV": ["O bonded to H and Si, 0.0 Å deep: 537.80", "O bonded to H and Si, 0.4 Å deep: 538.92", "O bonded to 2 Si, 2.8 Å deep: 538.15"], "structure": {"about": "In Å, with z along the outward normal. The atoms with lines are numbered, and the rest of the species and the slab's nearest atoms follow.", "cell_ang": [[12.048, 0.0, 0.0], [-0.184, 12.041, 0.0], [0.0, 0.0, 23.0]], "atoms": ["Al1 0.00 0.00 0.00", "Cl2 -1.04 1.60 0.92", "O3 -0.50 0.21 -1.76", "Cl 2.12 0.39 0.01", "Cl -0.47 -1.99 0.46", "H -0.48 1.23 -2.03", "Si -0.61 -0.84 -3.03", "H 3.04 -1.23 -1.37", "H 3.06 2.17 -1.32", "O -0.42 2.62 -2.10", "H -0.77 2.88 -1.23", "O -0.87 0.15 -4.31", "O 0.69 -1.79 -2.99", "O -1.86 -1.84 -2.89", "O 3.19 -1.92 -2.02", "O 3.51 2.44 -2.12"]}, "run_times": ["the ground state of a slab in VASP, in PBEsol and then r²SCAN and then HSE06, with its answer to a field (105 atoms): 706 s on 16 vCPUs (AMD EPYC).", "a core hole of a slab in VASP, in PBEsol and then r²SCAN and then HSE06, 3 runs (105 atoms): 451 to 648 s each on 16 vCPUs (AMD EPYC, Intel Xeon)."]}